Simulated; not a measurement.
{"formula": "Rb2VF6", "space_group": "Immm", "property": "band gap", "method": {"name": "HSE06, without phonons or spin–orbit coupling", "program": "dft", "known_error": "In our tests on 44 magnetic insulators of 3d metals, HSE06 missed the measured gap, mostly an edge of absorption, by 0.7 eV on average, and was usually too wide."}, "notes": ["Excitations within a partly filled d shell can absorb light far below this gap.", "Coordinates of k are in the reciprocal axes of the conventional cell.", "The remaining notes are on the crystal's structure and ground state.", "r²SCAN+U can choose the wrong magnetic order, or give one to a crystal that really has none.", "A U can give moments to a compound with one d electron that really has none, as it does the metal SrVO₃, and VO₂, whose ions really pair.", "With a U, an order of the d orbitals can distort a crystal far more than it really does."], "caution": "The crystal's structure or ground state is in some doubt; see the notes after the results.", "values": {"band_gap_eV": 3.32, "gap_type": "direct", "valence_top_at": "zone-boundary point k = (0, 0, 1)", "conduction_bottom_at": "zone-boundary point k = (0, 0, 1)", "least_direct_gap_eV": 3.32, "sizes_of_the_largest_moments_within_atomic_spheres_μB": {"V": 0.78}}, "structure": {"cell": {"a": 5.942, "b": 6.001, "c": 8.694}, "sites": [["Rb", "4i", 0, 0, 0.2503], ["V", "2b", 0, 0.5, 0.5], ["F", "4j", 0.5, 0, 0.2148], ["F", "8n", 0.2845, 0.2196, 0]], "relaxed_in": "r²SCAN+U (U = 1 eV on V)", "starting_structure": "a calculated one from the Materials Project"}, "ground_state": {"method": "r²SCAN+U", "program": "dft", "energy_above_hull_meV_per_atom": 12, "band_gap_eV": 1.43, "magnetic_order": "ferromagnetic", "kind_of_order_is_decided_in_this_method": false}, "notes_on_the_results": {"notes": ["Both edges belong to the majority spin.", "The remaining notes are on the crystal's structure and ground state.", "The crystal's structure is within 0.1 Å of space group I4/mmm.", "The crystal's relaxation began in space group Fm-3m with 9 atoms in the primitive cell, and didn't keep that symmetry.", "The crystal lies 12 meV per atom above another structure of this formula, one built by analogy with a form of Rb₂NbF₆, in space group C2/m.", "The magnetic order is undecided, since the lowest states are too close to rank with confidence.", "The gap depends on the order: in r²SCAN+U and on the same k-points, another state, with opposed spins and no net moment, has a gap that is 0.09 eV wider."]}, "run_times": {"this_property": ["HSE06 single point with band energies (9 atoms, 48 k-points, bands at 4 k-points, spin-polarised): 13 s on 16 vCPUs (AMD EPYC)."]}}